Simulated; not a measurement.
{"formula": "Sr6TeSe3S2", "space_group": "C2/m", "property": "Bader charges", "method": {"name": "r²SCAN+rVV10, with Bader's analysis of the density", "program": "our DFT code", "known_error": "In our tests on over 100 crystals, our DFT code's and VASP's mean charges of an element differed by 0.01 e in the median, and by about 0.3 e at most, in perchlorates, where our DFT code's match a calculation with all the electrons."}, "notes": ["A Bader charge is not an oxidation state: in a salt it's usually smaller, and in an alloy it also counts how the atoms share the space.", "Our own script averages the atoms' charges, and gives any maximum of the density on a bond between two like atoms of a non-metal or metalloid to those atoms.", "The values leave out spin–orbit coupling.", "The remaining notes are on the crystal's structure and ground state.", "The gap in r²SCAN+rVV10 is typically 20 to 30% too narrow, by our tests.", "With spin–orbit coupling a gap in r²SCAN+rVV10 is usually too narrow, so it needn't be nearer the real one than the gap without."], "structure": {"cell": {"a": 19.232, "b": 4.412, "c": 8.846, "beta": 103.22}, "sites": [["Sr", "4i", 0.1696, 0, 0.5786], ["Sr", "4i", 0.1718, 0, 0.0929], ["Sr", "4i", 0.4969, 0, 0.736], ["Te", "2a", 0, 0, 0], ["Se", "2c", 0, 0, 0.5], ["Se", "4i", 0.3346, 0, 0.1693], ["S", "4i", 0.3317, 0, 0.663]], "relaxed_in": "r²SCAN+rVV10", "starting_structure": "a calculated one from the Alexandria database"}, "values": {"mean_charges_e": {"Sr": 1.51, "Te": -1.44, "Se": -1.5, "S": -1.54}, "mean_basin_volumes_Å3": {"Sr": 19.5, "Te": 47.7, "Se": 41.4, "S": 38.1}}, "ground_state": {"method": "r²SCAN+rVV10", "program": "our DFT code", "energy_above_hull_meV_per_atom": 30, "magnetic_order": "none"}, "run_times": {"this_property": ["Our DFT code, r²SCAN+rVV10 single point with Bader charges (12 atoms, 120 k-points): 13 s on 16 vCPUs (AMD EPYC)."]}}